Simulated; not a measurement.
{"formula": "LuRh4B4", "space_group": "P4_2/nmc", "property": "optical response and colour of a metal", "method": {"name": "r²SCAN", "program": "dft", "known_error": "In our tests on 21 metals, its reflectance near 633 nm missed the measured one by 4 percentage points in the median, but by 19 to 28 in copper, TiN and AuAl₂, and in an earlier test by 38 in VN."}, "notes": ["The spectrum is that of independent particles, without local fields or spin–orbit coupling. The free electrons' damping isn't calculated, but taken as 0.1 eV. The transitions between bands are smeared by 0.1 eV, and their lifetimes, which would smooth peaks and dips, are left out.", "A reflectance is a flat surface's at normal incidence, and the colour is that of its mirror reflection in daylight. They and ε are means over polarisations. The film is free-standing and has that mean ε, and the sunlight is AM1.5G. The sphere is far smaller than the wavelength, and a value for a range is a mean over photon energy. The dip is the lowest clear local minimum from 390 to 750 nm, and its place is only rough.", "The lowest plasmon is taken as the first energy at which ε₁ rises through zero with an ε₂ under 2, or under 5 if that zero is sharp. The strongest peak of energy loss can lie far higher. Over 8 eV ε₁ often grazes zero, so the plasmon can be many eV wide, and another zero could have counted. Its energy hasn't been tested against measurement."], "values": {"unscreened_plasma_energy_of_free_electrons_eV": 3.76, "least_unscreened_plasma_energy_over_polarisations_eV": 3.41, "polarisation_of_plasmon_and_onset": "across c", "lowest_plasmon_eV": 19.09, "interband_onset_eV": null, "reflectance_percent": {"450 nm": 53, "550 nm": 51, "633 nm": 55, "650 nm": 56}, "permittivity_at_633_nm": {"ε1": -0.47, "ε2": 21}, "dip_in_reflectance": {"wavelength_nm": 490, "reflectance_percent": 48}, "interband_ε2": {"0.5 eV": 54, "0.75 eV": 39, "1 eV": 25, "1.25 eV": 25, "1.5 eV": 27, "2 eV": 20, "3 eV": 17, "5 eV": 8.3}, "plasmonic_quality_−ε1/ε2_at_633_nm": 0.02, "colour_CIELAB": {"L*": 77, "a*": 3, "b*": -1, "C*": 3}, "sunlight_absorbed_by_an_opaque_piece_percent": 44, "daylight_through_a_10_nm_film_percent": 24, "width_of_hyperbolic_range_eV": 0.0, "absorption_of_a_small_sphere_in_water_um2_per_um3": {"400 to 700 nm": 14, "700 to 1350 nm": 5.2}, "mean_interband_ε2_from_800_to_2500_nm": 32}, "structure": {"origin_choice": 2, "cell": {"a": 5.289, "c": 7.372}, "sites": [["Lu", "2a", 0.75, 0.25, 0.75], ["Rh", "8g", 0.25, 0.5014, 0.6031], ["B", "8g", 0.25, 0.0799, 0.898]], "relaxed_in": "r²SCAN", "starting_structure": "a calculated one from the Materials Project"}, "ground_state": {"method": "r²SCAN", "program": "dft", "energy_above_hull_meV_per_atom": 21, "magnetic_order": "none"}, "notes_on_the_results": {"notes": ["The DFT code found the electrons' ground state again for the spectrum, with its own PAW datasets, at the structure that an earlier build had relaxed. The spectrum's ε₁ includes, at each photon energy, the part from the empty bands above those that are summed, and from the atoms' cores where their datasets allow that.", "The free electrons' plasma energy is 3.76 eV (3.9 across c and 3.4 along c). The plasmon is given for light polarised across c, where the crystal conducts best. That polarisation's ε₁ first rises through zero at 1.24 eV, but with an ε₂ of 22 that is too damped to count as a plasmon. The lowest zero that is sharp, or has little loss, is the plasmon at 19.09 eV.", "For light polarised across c, the ε₂ of the transitions between bands is already over 1 at 0.3 eV, the lowest energy that is looked at, so no onset is given. A clear window, in which it stays under 1 just above the plasmon, is looked for only where the plasmon lies under 5 eV.", "At 633 nm, by axis, ε is 0.23 + 19i across c and −1.9 + 24i along c. Depending on the polarisation, it reflects 53% across c and 58% along c, a contrast of 5 points.", "Between 0.5 and 5 eV, a small sphere of it in water absorbs with its most prominent peak at 3.68 eV, where its cross-section for each volume is 46 μm² per μm³ and ε is −1.1 + 7.3i for the polarisation that absorbs most. The sphere's plasmon needs ε₁ near −3.5 and a small ε₂.", "From 0.58 eV to 1.23 eV, ε₁ is negative for one polarisation and positive for another, and that is the widest of several such stretches. But to count as hyperbolic it has to be larger in size than ε₂ in both, and no such range is 0.05 eV wide. Within that stretch it comes nearest at 1.03 eV, where ε is −7.8 + 25i across c and 8.2 + 27i along c.", "ε₁ only grazes zero at the plasmon of 19.09 eV, so a small change in ε₁ would remove that crossing. At energies just above the plasmon it stays under 0.04, and it turns negative again at 19.32 eV. Its widest positive stretch after that is from 22.17 eV to the spectrum's end, at 24.00 eV."]}, "run_times": {"this_property": ["r²SCAN single point with independent-particle optics (18 atoms, 256 k-points, 120 empty bands, k·p interpolation between the k-points): 35 s on 16 vCPUs (Intel Xeon)."]}}